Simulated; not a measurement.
{"formula": "HfNb2Fe", "space_group": "Cmcm", "property": "relaxed structure and formation energy", "method": {"name": "r²SCAN", "program": "dft", "known_error": "On magnetic metals in our tests, it missed measured formation enthalpies by 0.08 eV per atom and volumes by 2% on average. Its competing phases and elements may have used any of our builds. Put on one zero, their energies agreed within 0.13 meV per atom in nine of ten, but about one magnetic run in fifty ended in another state."}, "notes": ["A learned potential took the relaxation's first steps, and DFT finished it. No distortion of lower symmetry was looked for, except any that an order of spins or orbitals brings, so the crystal may be unstable against one.", "The values with spin–orbit coupling rest on a further run, with no atom moved and the spins started along c. All the others leave it out.", "The hull is built from a list of measured and predicted phases of these elements, in the same method. Most of those were relaxed by a learned potential and then loosely by DFT, which in a few left the potential's cell as it was.", "In our tests the cohesive energies of 22 transition metals missed by 0.4 eV per atom on average, and a compound carries its elements' errors in proportion.", "The states at the Fermi level are averaged over about 0.1 eV.", "The formation energy is relative to hcp Hf, bcc Nb and ferromagnetic bcc Fe.", "Our list of phases has no other structure of this formula, so none was compared.", "r²SCAN puts the magnetic metals Cr, Fe and Co too low in energy beside many of their compounds, so one that has been made can seem unstable, most of all where that element is among its competing phases. In our tests, the formation energies of CoSb, Co₂P, Zr₂Co, HfCo₂, FeGe, FeSi and Cr₃Si lay about 0.1 to 0.2 eV per atom above measured ones, but those of Pt's alloys with Cr or Fe (CrPt₃, FePt, FePt₃ and Fe₃Pt) lay about as far below.", "r²SCAN can give a metal moments that are too large, or that the real one lacks, and can choose the wrong order."], "caution": "Some of these results are doubtful; see the notes after them.", "values": {"formation_energy_eV_per_atom": 0.053, "energy_above_hull_meV_per_atom": 149, "cohesive_energy_eV_per_atom": 5.92, "band_gap_eV": 0.0, "states_at_fermi_level_per_eV_per_atom": 0.91, "unenhanced_sommerfeld_coefficient_mJ_per_K2_per_mol_of_atoms": 2.14, "density_g_per_cm3": 10.06, "volume_Å3_per_atom": 17.34, "magnetic_order": "ferromagnetic", "kind_of_order_is_decided_in_this_method": false, "net_moment_μB_per_formula_unit": 0.55, "formation_energy_with_spin_orbit_eV_per_atom": 0.049, "band_gap_with_spin_orbit_eV": 0.0, "states_at_fermi_level_with_spin_orbit_per_eV_per_atom": 0.91, "dimensions_of_bonding": 3, "is_polar": false, "nearest_neighbours_Å": {"Nb–Fe": 2.46, "Hf–Fe": 2.64}, "neighbours": {"Hf": "3 Fe (2 at 2.64 and 1 at 2.93 Å), 10 Nb (4 at 3.10, 4 at 3.21 and 2 at 3.37 Å) and 2 Hf at 3.12 Å", "Nb": "3 Fe (2 at 2.46 and 1 at 3.09 Å, the nearest two 78° apart), 5 Nb (1 at 2.84, 2 at 2.96 and 2 at 3.12 Å) and 5 Hf (2 at 3.10, 2 at 3.21 and 1 at 3.37 Å)", "Fe": "6 Nb (4 at 2.46 and 2 at 3.09 Å) and 3 Hf (2 at 2.64 and 1 at 2.93 Å)"}, "shortest_distances_of_other_pairs_Å": {"Fe–Fe": 3.12}, "lowest_mixture_of_other_formulas": [{"formula": "Nb", "share_of_atoms": 0.5}, {"formula": "HfFe2", "space_group": "Fd-3m", "share_of_atoms": 0.375, "formation_energy_eV_per_atom": -0.256, "structure_is_from": "the Materials Project"}, {"formula": "Hf", "share_of_atoms": 0.125}], "energy_above_that_mixture_meV_per_atom": 149}, "structure": {"cell": {"a": 3.116, "b": 10.126, "c": 8.792}, "sites": [["Hf", "4c", 0, 0.0827, 0.25], ["Nb", "8f", 0, 0.3666, 0.0497], ["Fe", "4c", 0, 0.7936, 0.25]], "relaxed_in": "r²SCAN", "before_relaxation": {"source": "a calculated one from the Alexandria database", "space_group": "Cmcm", "cell": {"a": 3.138, "b": 10.165, "c": 8.776}, "sites": [["Hf", "4c", 0, 0.0822, 0.25], ["Nb", "8f", 0, 0.3661, 0.0494], ["Fe", "4c", 0, 0.7915, 0.25]]}}, "notes_on_the_results": {"notes": ["The magnetic order is undecided, since the lowest states are too close to rank with confidence."]}, "run_times": {"relaxation_and_ground_state": ["The learned potential PET-OMat, first guess at the structure, which DFT may not use (8 atoms): 10 s on 4 vCPUs (Intel Xeon).", "r²SCAN single point, 10 runs (8 atoms): from 11 s (288 k-points, light settings) to 33 s (288 k-points, spin-polarised, light settings) on 4 vCPUs (AMD EPYC), summing to 3.9 min.", "r²SCAN single point, 12 runs (spin-polarised): from 13 s (8 atoms, 648 k-points) to 90 s (32 atoms, 192 k-points) on 16 vCPUs (AMD EPYC), summing to 5.3 min.", "r²SCAN relaxation, 2 runs (8 atoms, 288 k-points, spin-polarised): 22 s (8 steps) and 24 s (7 steps) on 16 vCPUs (AMD EPYC).", "r²SCAN single point, 5 runs (spin-polarised, light settings): from 56 s (16 atoms, 144 k-points) to 4.6 min (32 atoms, 72 k-points) on 16 vCPUs (AMD EPYC), summing to 13 min.", "r²SCAN single point (32 atoms, 72 k-points, spin-polarised, light settings): 15 min on 32 vCPUs (Intel Xeon).", "r²SCAN relaxation, with its SCF unconverged (32 atoms, 72 k-points, spin-polarised, 7 steps): 65 min on 16 vCPUs (AMD EPYC).", "r²SCAN relaxation (32 atoms, 72 k-points, spin-polarised, 2 steps): 23 min on 32 vCPUs (AMD EPYC).", "r²SCAN single point with band energies (8 atoms, 648 k-points, bands at 274 k-points, spin-polarised): 31 s on 16 vCPUs (AMD EPYC).", "r²SCAN single point with density of states (8 atoms, 162 k-points, 1,296-point k-mesh for the density of states, spin-polarised): 17 s on 16 vCPUs (AMD EPYC).", "r²SCAN+SOC single point with density of states (8 atoms, 162 k-points, 1,296-point k-mesh for the density of states): 44 s on 16 vCPUs (AMD EPYC).", "Together these used 43 vCPU-hours."]}}